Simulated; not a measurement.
{"formula": "CsCoScCl6", "space_group": "C2", "property": "relaxed structure and formation energy", "method": {"name": "r²SCAN+U+rVV10 (U = 2.3 eV on Co)", "program": "dft", "known_error": "On oxides and halides with a U in our tests, it missed measured formation enthalpies by 0.03 eV per atom and volumes by 2% on average. Its competing phases and elements may have used any of our builds. Put on one zero, their energies agreed within 0.13 meV per atom in nine of ten, but about one magnetic run in fifty ended in another state."}, "notes": ["A learned potential took the relaxation's first steps, and DFT finished it. No distortion of lower symmetry was looked for, except any that an order of spins or orbitals brings, so the crystal may be unstable against one.", "The hull is built from a list of measured and predicted phases of these elements, in the same method. Most of those were relaxed by a learned potential and then loosely by DFT, which in a few left the potential's cell as it was.", "The energies of the metals with a U, and of O₂, F₂ and Cl₂, each have a shift that is fitted to measured formation enthalpies.", "A label such as Cl1 counts that element's sites, in the structure's order.", "The crystal's structure is within 0.1 Å of space group P312.", "Our list of phases has no other structure of this formula, so none was compared.", "In our tests on five chlorides and bromides, the gap in r²SCAN with a U was up to 1.5 eV too narrow.", "r²SCAN+U+rVV10 can choose the wrong magnetic order, or give one to a crystal that really has none.", "With a U, an order of the d orbitals can distort a crystal far more than it really does."], "caution": "Some of these results are doubtful; see the notes after them.", "structure": {"cell": {"a": 6.375, "b": 11.08, "c": 7.79, "beta": 90.03}, "sites": [["Cs", "2a", 0, 0, 0], ["Co", "2b", 0, 0.6668, 0.5], ["Sc", "2b", 0, 0.334, 0.5], ["Cl", "4c", 0.1259, 0.5024, 0.6845], ["Cl", "4c", 0.1795, 0.8156, 0.6806], ["Cl", "4c", 0.1864, 0.1835, 0.682]], "relaxed_in": "r²SCAN+U+rVV10 (U = 2.3 eV on Co)", "before_relaxation": {"source": "a calculated one from the Alexandria database", "space_group": "P312", "cell": {"a": 6.501, "c": 7.851}, "sites": [["Cs", "1a", 0, 0, 0], ["Co", "1d", "1/3", "2/3", 0.5], ["Sc", "1f", "2/3", "1/3", 0.5], ["Cl", "6l", 0.0057, 0.3822, 0.6818]]}}, "values": {"formation_energy_eV_per_atom": -1.951, "energy_above_hull_meV_per_atom": 45, "band_gap_eV": 3.4, "gap_is_direct": false, "least_direct_gap_eV": 3.55, "density_g_per_cm3": 2.71, "volume_Å3_per_atom": 30.57, "magnetic_order": "ferromagnetic", "kind_of_order_is_decided_in_this_method": false, "net_moment_μB_per_formula_unit": 3.0, "dimensions_of_bonding": 3, "is_polar": false, "nearest_neighbours_Å": {"Co–Cl": 2.45, "Sc–Cl": 2.49, "Cs–Cl": 3.42}, "neighbours": {"Cs": "6 Cl at 3.42 Å", "Co": "6 Cl (2 at 2.45 and 4 at 2.46 Å) [CoCl₆ octahedron, angles 84 to 97°]", "Sc": "6 Cl at 2.49 Å [ScCl₆ octahedron, angles 83 to 97°]", "Cl1": "1 Co at 2.46 Å, 1 Sc at 2.49 Å (Co–Cl–Sc 96°) and 1 Cs at 3.42 Å", "Cl2": "1 Co at 2.45 Å, 1 Sc at 2.49 Å (Co–Cl–Sc 97°) and 1 Cs at 3.42 Å", "Cl3": "1 Co at 2.46 Å, 1 Sc at 2.49 Å (Co–Cl–Sc 96°) and 1 Cs at 3.42 Å"}, "shortest_distances_of_other_pairs_Å": {"Co–Sc": 3.69}, "lowest_mixture_of_other_formulas": [{"formula": "Cs3Sc2Cl9", "space_group": "R-3c", "share_of_atoms": 0.518, "formation_energy_eV_per_atom": -2.475, "structure_is_from": "the Materials Project"}, {"formula": "CoCl2", "space_group": "R-3m", "share_of_atoms": 0.333, "formation_energy_eV_per_atom": -1.06, "structure_is_from": "the Materials Project"}, {"formula": "ScCl3", "space_group": "R-3", "share_of_atoms": 0.148, "formation_energy_eV_per_atom": -2.426, "structure_is_from": "the Materials Project"}], "energy_above_that_mixture_meV_per_atom": 45}, "notes_on_the_results": {"notes": ["Another state ties with parallel spins, which are shown by convention.", "The lowest orders that were compared lie within 1 meV per magnetic atom of each other, so in this method the crystal would order only below about 10 K, if at all, unless other pairs of spins couple more strongly.", "The crystal's relaxation began in space group P312 with 9 atoms in the primitive cell, and didn't keep that symmetry.", "Through its 6 Cl, Co shares edges with 3 Sc. Through its 6 Cl, Sc shares edges with 3 Co. That count leaves out Cs.", "The formation energy is relative to bcc Cs, Co's fitted energy, hcp Sc (ferromagnetic in r²SCAN+rVV10, unlike the real metal; the moments lower that metal by about 40 meV per Sc atom) and Cl₂'s fitted energy.", "The magnetic order is undecided, since the lowest states are too close to rank with confidence.", "Occupations of the d shells' natural orbitals, out of 1 for each spin, with U = 2.3 eV on Co: Co, majority 1.00 × 5 and minority 0.99 × 2, 0.13 × 2, 0.03.", "The electrons with a U may settle in several states, and this is the lowest that a search found in this cell. The orbitals with a U have less symmetry than the starting structure, and the atoms were free to follow.", "The band gap runs from the top of the valence bands at Γ in the majority spin to the bottom of the conduction bands at the zone-boundary point k = (0, 1, 0) in the other. The least direct gap within one spin lies at Γ. Here k is in the reciprocal axes of the conventional cell."]}, "run_times": {"relaxation_and_ground_state": ["The learned potential PET-OMat, first guess at the structure, which DFT may not use (9 atoms): 10 s on 4 vCPUs (AMD EPYC).", "r²SCAN+U+rVV10 single point (9 atoms, 48 k-points, spin-polarised): 76 s on 4 vCPUs (Intel Xeon).", "r²SCAN+U+rVV10 search for the lowest filling of the orbitals, 4 runs (9 atoms, 12 k-points, spin-polarised, light settings): 44 s to 6.4 min each on 4 vCPUs (Intel Xeon), summing to 15 min.", "r²SCAN+U+rVV10 single point, 17 runs: from 10 s (9 atoms, 3×3×3 k-mesh, light settings) to 59 s (9 atoms, 48 k-points, spin-polarised) on 4 vCPUs (Intel Xeon), summing to 8.6 min.", "r²SCAN+U+rVV10 single point, 2 runs (18 atoms, 12 k-points, spin-polarised, light settings): 9 to 18 s each on 16 vCPUs (Intel Xeon).", "r²SCAN+U+rVV10 relaxation, 7 runs (spin-polarised): from 15 s (9 atoms, 180 k-points, 2 steps) to 83 s (18 atoms, 90 k-points, 2 steps) on 16 vCPUs, summing to 3.8 min.", "r²SCAN+U+rVV10 single point with band energies, 2 runs (9 atoms, 180 k-points, spin-polarised): 16 s (bands at 65 k-points) and 21 s (bands at 11 k-points) on 16 vCPUs.", "Together these used 2.9 vCPU-hours."]}}